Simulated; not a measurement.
{"formula": "Nb6RuZn", "space_group": "Pm-3", "property": "optical response and colour of a metal", "method": {"name": "r²SCAN", "program": "dft", "known_error": "In our tests on 21 metals, its reflectance near 633 nm missed the measured one by 4 percentage points in the median, but by 19 to 28 in copper, TiN and AuAl₂, and in an earlier test by 38 in VN."}, "notes": ["The spectrum is that of independent particles, without local fields or spin–orbit coupling. The free electrons' damping isn't calculated, but taken as 0.1 eV. The transitions between bands are smeared by 0.1 eV, and their lifetimes, which would smooth peaks and dips, are left out.", "A reflectance is a flat surface's at normal incidence, and the colour is that of its mirror reflection in daylight. They and ε are means over polarisations. The film is free-standing and has that mean ε, and the sunlight is AM1.5G. The sphere is far smaller than the wavelength, and a value for a range is a mean over photon energy.", "The lowest plasmon is taken as the first energy at which ε₁ rises through zero with an ε₂ under 2, or under 5 if that zero is sharp. The strongest peak of energy loss can lie far higher. Over 8 eV ε₁ often grazes zero, so the plasmon can be many eV wide, and another zero could have counted. Its energy hasn't been tested against measurement."], "structure": {"cell": {"a": 5.141}, "sites": [["Nb", "6f", 0.2455, 0, 0.5], ["Ru", "1a", 0, 0, 0], ["Zn", "1b", 0.5, 0.5, 0.5]], "relaxed_in": "r²SCAN", "starting_structure": "a calculated one, made by putting other elements into a structure from the Materials Project or the Crystallography Open Database and relaxing it with the learned potential PET-OMat"}, "values": {"unscreened_plasma_energy_of_free_electrons_eV": 3.75, "lowest_plasmon_eV": 20.27, "interband_onset_eV": null, "reflectance_percent": {"450 nm": 62, "550 nm": 66, "633 nm": 70, "650 nm": 71}, "permittivity_at_633_nm": {"ε1": -14, "ε2": 35}, "interband_ε2": {"0.5 eV": 123, "0.75 eV": 76, "1 eV": 67, "1.25 eV": 64, "1.5 eV": 55, "2 eV": 33, "3 eV": 20, "5 eV": 12}, "plasmonic_quality_−ε1/ε2_at_633_nm": 0.41, "colour_CIELAB": {"L*": 85, "a*": 1, "b*": 3, "C*": 4}, "sunlight_absorbed_by_an_opaque_piece_percent": 31, "daylight_through_a_10_nm_film_percent": 13, "absorption_of_a_small_sphere_in_water_um2_per_um3": {"400 to 700 nm": 9.8, "700 to 1350 nm": 2.5}, "mean_interband_ε2_from_800_to_2500_nm": 71}, "ground_state": {"method": "r²SCAN", "program": "dft", "energy_above_hull_meV_per_atom": 12, "magnetic_order": "none"}, "notes_on_the_results": {"notes": ["The mean ε₁ first rises through zero at 0.80 eV, but with an ε₂ of 74 that is too damped to count as a plasmon. The lowest zero that is sharp, or has little loss, is the plasmon at 20.27 eV.", "The mean ε₂ of the transitions between bands is already over 1 at 0.3 eV, the lowest energy that is looked at, so no onset is given. A clear window, in which it stays under 1 just above the plasmon, is looked for only where the plasmon lies under 5 eV.", "The absorption of a small sphere of it in water has no strong, clear peak between 0.5 and 5 eV, but rises to 47 μm² per μm³ by 5 eV. The sphere's plasmon needs ε₁ near −3.5 and a small ε₂."]}, "run_times": {"this_property": ["r²SCAN single point with independent-particle optics (8 atoms, 432 k-points, 131 bands, k·p interpolation between the k-points): 71 s on 4 vCPUs (Intel Xeon)."]}}